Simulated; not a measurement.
{"formula": "AgB2PO6", "space_group": "C2/c", "property": "orbital make-up of the electronic states", "method": {"name": "r²SCAN+rVV10, with Löwdin's projections of the states", "program": "our DFT code", "known_error": "In our tests on 61 crystals, our DFT code and VASP agreed within 0.05 eV on a centre and 1 point on a share nine times in ten, but another choice of orbitals often changes a share by 10 to 60% of itself, and typically moves a centre by 0.1 eV, or by 0.3 for an early metal's d and 0.7 for a metal's p."}, "notes": ["Our DFT code projects the states on free atoms' orbitals, made orthogonal by Löwdin's method, and our own script averages over energy, so counts and shares are approximate.", "A shell's centre is the mean energy of the middle 80% of its filled states, over all its element's atoms, and its marks are the means around their 10% and 90% points. Its count includes its share of the bonds, so a formally empty shell has one too.", "What a shell has below the lowest energy that is counted, as in the 2s bands of N, O and F, is left out, so its count can be short.", "Energies are from the valence-band top, and states are counted down to −12 eV. A shell may have gaps between its marks, so its centre is a mean and needn't be a level. Weight in a distant band can pull a mark far out, and the centre too.", "The shares of the highest filled and the lowest empty state are means over any states that are degenerate with them. Those within 0.3 eV can differ, since a flatter band nearby can outweigh that state.", "The remaining notes are on the crystal's structure and ground state.", "r²SCAN+rVV10 puts Cu's and Ag's filled d levels too high, so such a compound's gap is typically 0.8 to 1.5 eV too narrow, and can close."], "caution": "Some of these results are doubtful; see the notes after them.", "structure": {"cell": {"a": 9.995, "b": 10.351, "c": 4.627, "beta": 111.7}, "sites": [["Ag", "4e", 0, 0.0742, 0.25], ["B", "8f", 0.191, 0.4533, 0.0667], ["P", "4e", 0, 0.7258, 0.25], ["O", "8f", 0.0792, 0.3698, 0.032], ["O", "8f", 0.1097, 0.199, 0.6701], ["O", "8f", 0.2416, 0.4727, 0.8293]], "relaxed_in": "r²SCAN+rVV10", "starting_structure": "a calculated one from the Alexandria database"}, "values": {"filled_shells": {"Ag 4d": {"electrons_per_atom": 9.9, "centre_eV": -1.85, "lower_mark_eV": -3.7, "upper_mark_eV": -0.6}, "B 2p": {"electrons_per_atom": 1.1, "centre_eV": -7.26, "lower_mark_eV": -10.0, "upper_mark_eV": -4.2}, "P 3p": {"electrons_per_atom": 1.2, "centre_eV": -6.56, "lower_mark_eV": -10.0, "upper_mark_eV": -2.8}, "O 2p": {"electrons_per_atom": 5.0, "centre_eV": -4.53, "lower_mark_eV": -9.4, "upper_mark_eV": -1.7}}, "shares_within_0.3_eV_of_the_valence_band_top_percent": {"Ag 4d": 63, "O 2p": 32, "P 3p": 1, "the rest": 3}, "shares_within_0.3_eV_of_the_conduction_band_bottom_percent": {"O 2p": 13, "Ag 4d": 3, "B 2p": 2, "the rest": 81}, "shares_of_the_highest_filled_state_percent": {"Ag 4d": 61, "O 2p": 36, "P 3p": 1, "the rest": 2}, "shares_of_the_lowest_empty_state_percent": {"O 2p": 11, "Ag 4d": 3, "B 2p": 2, "the rest": 84}}, "ground_state": {"method": "r²SCAN+rVV10", "program": "our DFT code", "energy_above_hull_meV_per_atom": 105, "magnetic_order": "none"}, "notes_on_the_results": {"notes": ["The rest of the states lies in shells that aren't named, such as most elements' outer s, or in no orbital, as between the atoms. At the conduction-band bottom it is so large that the named shells are a poor description. Most metals' empty p shells aren't projected on, so their neighbours' counts and shares take in part of that weight."]}, "run_times": {"this_property": ["Our DFT code, r²SCAN+rVV10 single point with density of states (20 atoms, 96 k-points, 832-point k-mesh for the density of states): 31 s on 16 vCPUs (AMD EPYC)."]}}